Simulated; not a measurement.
{"material": "amorphous Ge₂₈Si₂₄As₈Se₄₀", "family": "infrared chalcogenide glasses", "design": {"base": "Se", "second": "Si", "second_percent": 24, "third": "Ge", "third_percent": 28, "fourth": "As", "fourth_percent": 8}, "nominal_atomic_percent": {"As": 8.0, "Ge": 28.0, "Se": 40.0, "Si": 24.0}, "method": "One cell of this glass, which learned potentials quenched from the melt and DFT then relaxed. One cell's values scatter about the glass's. The melts were cooled under a load, which was chosen to bring six trial glasses near their measured densities. So fast a quench leaves more disorder than a real glass has, and the composition may really crystallise or unmix. VASP then calculated the cells in r²SCAN+rVV10 at one k-point, without spin. A cell counts as relaxed if no force is over 0.15 eV/Å. A learned potential proposes how the ions follow a strain or a field, and directions in which it slides are pinned. That can leave one cell's modulus a fifth too high. The moduli are Voigt's averages, an upper bound. Neighbours are counted within 0.4 Å of the sum of their covalent radii but not across four-membered rings, and their means are over the atoms. The mean bond length averages each kind of bond's median. The formation energy is from the elements' crystals and molecules, whose runs had their own cutoff and k-meshes, with no correction. The electrons' responses are plain r²SCAN's. The spectrum is of independent electrons on a finer mesh, with the empty bands raised by HSE06's shift. Tauc's line is fitted where α is 100,000 to 400,000 per cm. The index is at 1550 nm, from that spectrum alone. The index leaves out the defects' absorption, below the Tauc gap or under 0.25 eV in r²SCAN. A nearly gapless cell's index can be a fifth from the others'.", "check_against_measurements": {"summary": "Against measurements on chalcogenide films and glasses, this method's mean error, and its root-mean-square error in a change, were: density 3% low and 4% (32 cases, and 1 with no value); Young's modulus 14% low and 20% (32 cases); index 7% high and 11% (18 cases); dielectric constant κ 4% high and 24% (8 cases, and 2 with no value); Tauc gap 22% low and 29% (27 cases). Over amorphous materials of all sorts, they were 1% high and 2% for 50 bond lengths, and 1% high and 13% for 53 coordination numbers. Between like materials the Tauc gap did no better than predicting no change. There were too few cases to judge dielectric constant κ. No formation energy or thermal conductivity was compared.", "properties": {"density": {"bar": "met", "least_change_taken_as_resolved": "10%"}, "Young's modulus": {"bar": "missed, with an error in a change of 20%, against a bar of 13% and 44% for predicting no change", "least_change_taken_as_resolved": "22%"}, "refractive index": {"bar": "missed, with an error in a change of 11%, against a bar of 3.5% and 22% for predicting no change", "least_change_taken_as_resolved": "13%"}, "mean bond length": {"bar": "missed, with an error in a change of 2.7% among films, against a bar of 2% and 22% for predicting no change", "least_change_taken_as_resolved": "4%"}, "mean coordination number": {"bar": "missed, with an error in a change of 13% (15% among films), against a bar of 10% and 69% for predicting no change", "least_change_taken_as_resolved": "17%"}}, "failed": {"Tauc gap, between like materials": "an error in a change of 29%, against a bar of 9% and 24% for predicting no change"}}, "atoms_in_the_cell": {"As": 8, "Ge": 28, "Se": 40, "Si": 24}, "density_g_per_cm3": 4.089, "youngs_modulus_gpa": 37.47, "mean_coordination": 3.12, "mean_bond_length_angstrom": 2.405, "formation_energy_ev_per_atom": -0.123, "refractive_index": 3.197, "tauc_gap_ev": 0.969, "bulk_modulus_gpa": 24.704, "shear_modulus_gpa": 15.022, "electronic_dielectric_constant": 9.726, "hse06_gap_between_levels_at_gamma_ev": 0.814, "failures": ["It gave no ions' response. The learned potential, which proposes the ions' moves, kept sliding into other minima."], "structure_from_the_learned_potential": {"cubic_cell_side_angstrom": 13.827, "positions_angstrom": {"As": [[9.763, 9.241, 5.975], [9.826, 8.506, 3.61], [9.711, 12.736, 12.05], [6.617, 7.179, 2.277], [5.987, 11.313, 11.603], [3.469, 1.872, 0.913], [10.84, 1.995, 3.08], [0.44, 13.476, 2.486]], "Ge": [[6.644, 13.245, 2.98], [6.692, 10.868, 7.88], [8.108, 11.064, 5.819], [8.975, 0.88, 13.3], [4.744, 0.246, 13.196], [7.159, 7.137, 4.894], [12.72, 2.931, 13.685], [6.739, 10.831, 3.754], [11.763, 9.909, 2.728], [9.82, 0.633, 8.258], [7.349, 2.642, 8.195], [3.414, 0.859, 10.824], [11.096, 1.318, 0.664], [8.462, 7.456, 7.749], [6.996, 13.598, 0.522], [11.871, 12.878, 5.6], [3.376, 11.869, 5.944], [0.808, 1.378, 0.681], [9.396, 13.188, 6.035], [11.226, 9.782, 0.214], [4.613, 1.047, 2.973], [12.056, 10.368, 5.465], [11.945, 13.636, 3.329], [11.403, 12.44, 0.031], [8.712, 9.68, 0.142], [9.777, 4.487, 9.89], [4.562, 9.974, 4.513], [7.838, 0.733, 9.717]], "Se": [[2.411, 10.979, 11.135], [5.503, 2.638, 6.719], [3.261, 5.629, 2.145], [3.67, 12.279, 0.685], [9.954, 5.062, 12.238], [0.955, 3.307, 3.836], [1.425, 3.67, 11.23], [7.509, 4.865, 9.219], [10.101, 5.44, 1.573], [4.324, 13.281, 8.933], [2.114, 7.42, 5.704], [10.33, 12.013, 2.405], [3.165, 0.848, 4.907], [0.776, 10.011, 0.201], [13.164, 4.384, 8.051], [8.585, 5.187, 5.019], [3.016, 5.112, 8.171], [12.141, 5.496, 4.802], [5.929, 3.089, 3.072], [8.251, 2.275, 11.491], [8.37, 9.657, 9.18], [4.889, 2.831, 10.459], [10.509, 6.844, 9.181], [9.487, 2.699, 7.066], [1.198, 11.113, 4.891], [7.943, 0.717, 4.575], [2.733, 10.251, 8.041], [13.482, 0.762, 6.244], [5.272, 5.948, 5.737], [2.12, 1.771, 8.205], [13.08, 9.021, 7.183], [3.196, 9.354, 2.623], [4.567, 8.002, 13.347], [5.151, 7.871, 9.768], [6.065, 4.482, 13.437], [11.875, 1.062, 9.603], [1.469, 7.287, 11.416], [12.677, 9.834, 10.744], [13.803, 6.389, 0.845], [0.612, 13.647, 12.645]], "Si": [[0.934, 1.064, 4.331], [7.923, 8.011, 12.406], [12.578, 3.708, 3.367], [9.918, 7.219, 11.466], [1.339, 3.798, 8.955], [6.715, 9.204, 10.806], [4.336, 7.995, 5.906], [7.854, 9.197, 2.319], [1.322, 9.406, 6.375], [4.028, 3.061, 8.399], [6.432, 6.712, 13.711], [4.803, 9.159, 7.899], [7.838, 11.716, 13.075], [12.327, 4.743, 1.342], [1.898, 11.831, 13.195], [4.665, 3.977, 1.392], [13.368, 6.488, 12.393], [6.33, 12.598, 9.608], [13.04, 4.159, 11.663], [4.35, 7.635, 1.762], [0.857, 9.458, 11.781], [10.207, 6.106, 3.764], [11.933, 3.332, 9.695], [11.825, 8.294, 12.23]]}}, "structure_relaxed_by_dft": {"cubic_cell_side_angstrom": 13.796, "positions_angstrom": {"As": [[9.762, 9.242, 6.009], [9.835, 8.547, 3.628], [9.583, 12.615, 11.95], [6.608, 7.103, 2.295], [5.846, 11.132, 11.591], [3.423, 1.897, 0.97], [10.833, 2.122, 3.122], [0.443, 13.593, 2.447]], "Ge": [[6.612, 13.209, 2.972], [6.704, 10.84, 7.898], [8.11, 11.059, 5.828], [9.064, 0.796, 13.32], [4.752, 0.375, 13.191], [7.141, 7.028, 4.92], [12.433, 3.066, 13.611], [6.725, 10.804, 3.767], [11.888, 9.763, 2.567], [9.829, 0.545, 8.224], [7.303, 2.526, 8.33], [3.438, 0.874, 10.861], [11.208, 1.182, 0.73], [8.435, 7.482, 7.648], [6.998, 13.569, 0.522], [11.945, 12.818, 5.552], [3.46, 11.831, 5.874], [0.683, 1.56, 0.685], [9.471, 13.146, 5.927], [10.962, 9.558, 0.25], [4.577, 1.012, 3.002], [12.143, 10.274, 5.495], [11.93, 13.696, 3.274], [11.54, 11.965, 13.471], [8.536, 9.568, 0.134], [9.78, 4.459, 9.738], [4.563, 9.887, 4.494], [7.943, 0.53, 9.833]], "Se": [[2.163, 11.173, 10.99], [5.52, 2.576, 6.747], [3.291, 5.573, 2.228], [3.729, 12.231, 0.561], [9.899, 4.946, 12.15], [0.974, 3.417, 3.857], [1.394, 3.742, 11.263], [7.494, 4.813, 9.214], [10.163, 5.599, 1.538], [4.366, 13.302, 8.922], [2.119, 7.423, 5.766], [10.513, 11.954, 2.229], [3.146, 0.911, 4.95], [0.764, 10.083, 0.176], [13.154, 4.366, 8.018], [8.625, 5.125, 4.986], [3.025, 5.091, 8.169], [12.162, 5.644, 4.785], [5.949, 3.027, 3.145], [8.206, 2.172, 11.551], [8.368, 9.602, 9.2], [4.91, 2.842, 10.467], [10.486, 6.811, 9.116], [9.436, 2.636, 7.125], [1.213, 11.131, 4.921], [8.017, 0.719, 4.455], [2.816, 10.352, 7.999], [13.428, 0.858, 6.207], [5.248, 5.884, 5.798], [2.096, 1.759, 8.245], [13.133, 9.071, 7.385], [3.163, 9.306, 2.626], [4.474, 7.873, 13.318], [5.121, 7.783, 9.685], [6.093, 4.374, 13.483], [11.86, 1.035, 9.619], [1.335, 7.454, 11.201], [12.403, 9.95, 10.804], [0.11, 6.43, 0.716], [0.658, 0.03, 12.612]], "Si": [[0.932, 1.165, 4.321], [7.835, 7.87, 12.355], [12.576, 3.815, 3.369], [9.842, 7.107, 11.398], [1.347, 3.801, 8.979], [6.668, 9.089, 10.755], [4.344, 7.955, 5.896], [7.814, 9.138, 2.367], [1.339, 9.428, 6.426], [4.026, 3.024, 8.402], [6.366, 6.623, 13.686], [4.815, 9.15, 7.875], [7.713, 11.63, 13.017], [12.364, 4.868, 1.331], [1.851, 11.948, 13.136], [4.688, 3.914, 1.47], [13.299, 6.547, 12.27], [6.289, 12.484, 9.669], [12.959, 4.225, 11.606], [4.338, 7.584, 1.788], [0.691, 9.6, 11.708], [10.212, 6.173, 3.762], [11.926, 3.307, 9.655], [11.673, 8.263, 12.205]]}}, "run_times": ["melt and quench on a learned NEP in LAMMPS, and an anneal on PET-MAD-S 1.6, 6 runs (100 atoms): 855 to 1,279 s each on 4 vCPUs (AMD EPYC, Intel Xeon).", "r²SCAN+rVV10 relaxation in VASP, 6 runs (100 atoms): 438 to 776 s each on 16 vCPUs (AMD EPYC).", "r²SCAN response to a field in VASP, 4 runs (100 atoms): 1,507 to 2,586 s each on 16 vCPUs (AMD EPYC).", "r²SCAN+rVV10 force constants in VASP, with no result: 171 s on 16 vCPUs (Intel Xeon).", "r²SCAN+rVV10 elastic constants in VASP, 6 runs (100 atoms): 752 to 1,199 s each on 16 vCPUs (AMD EPYC, Intel Xeon).", "HSE06 levels in VASP, 4 runs (100 atoms): 100 to 215 s each on 16 vCPUs (AMD EPYC, Intel Xeon).", "r²SCAN optical spectrum in VASP, 4 runs (100 atoms): 425 to 539 s each on 16 vCPUs (AMD EPYC).", "r²SCAN+rVV10 force constants in VASP, 3 runs (100 atoms): 344 to 604 s each on 16 vCPUs (AMD EPYC, Intel Xeon)."]}